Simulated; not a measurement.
{"formula": "K3Fe2(PO4)3", "space_group": "C2/c", "property": "effective masses", "method": {"name": "r²SCAN+U without spin–orbit coupling or phonons, as the bare bands' conductivity masses, averaged over each edge's carriers at 300 K", "program": "The DFT code and BoltzTraP2 26.3.1"}, "notes": ["A carrier's mass is the harmonic mean over directions.", "The distance to the next band is the least at one k-point, among the states within 0.1 eV of the edge.", "The moments are held in their order, which a real crystal may have lost at 300 K. Another order, even of nearly the same energy, can halve or double a heavy mass.", "Values are capped at 50 mₑ. A heavier mass is only rough, and the interpolation's noise can make it far too light.", "These masses can depend strongly on the U, and with the same U two codes differed by a quarter in one of our tests. Real carriers in such a crystal may hop as small polarons, which are left out.", "Coordinates of k are in the reciprocal axes of the conventional cell.", "The remaining notes are on the crystal's structure and ground state.", "In our tests on oxides, the gap in r²SCAN with a U missed measured ones by 0.5 eV on average, and was about as often too wide as too narrow.", "r²SCAN+U can choose the wrong magnetic order, or give one to a crystal that really has none."], "caution": "Some of these results are doubtful; see the notes after them.", "structure": {"cell": {"a": 16.321, "b": 9.472, "c": 16.752, "beta": 118.59}, "sites": [["K", "4c", 0.25, 0.25, 0], ["K", "4e", 0, 0.2268, 0.25], ["K", "8f", 0.078, 0.1083, 0.6807], ["K", "8f", 0.2065, 0.3644, 0.5822], ["Fe", "8f", 0.0317, 0.2567, 0.0333], ["Fe", "8f", 0.1792, 0.4868, 0.8247], ["P", "8f", 0.0143, 0.4746, 0.8776], ["P", "8f", 0.1259, 0.0251, 0.4812], ["P", "8f", 0.194, 0.2732, 0.1898], ["O", "8f", 0.023, 0.3605, 0.5832], ["O", "8f", 0.0426, 0.3873, 0.4322], ["O", "8f", 0.0638, 0.4848, 0.2167], ["O", "8f", 0.0744, 0.1285, 0.5132], ["O", "8f", 0.0964, 0.1274, 0.9877], ["O", "8f", 0.1009, 0.4137, 0.8759], ["O", "8f", 0.1113, 0.1751, 0.1703], ["O", "8f", 0.1098, 0.054, 0.3859], ["O", "8f", 0.1583, 0.3681, 0.105], ["O", "8f", 0.2198, 0.3122, 0.7994], ["O", "8f", 0.2305, 0.3555, 0.28], ["O", "8f", 0.2322, 0.0406, 0.5501]], "relaxed_in": "r²SCAN+U (U = 2.5 eV on Fe)", "starting_structure": "a calculated one from the Materials Project"}, "values": {"electron_mass_mₑ": "over 50", "electron_masses_by_direction_mₑ": {"along b": "over 50", "at 5° from [10−1]": "over 50", "at 6° from [101]": "over 50"}, "electron_density_of_states_mass_mₑ": 23, "effective_density_of_conduction_states_at_300_K_per_cm3": 2.7e+21, "conduction_bottom_at": "Γ", "distance_to_the_next_conduction_band_of_its_spin_eV": 0.0, "hole_mass_mₑ": 40, "hole_masses_by_direction_mₑ": {"at 6° from c": 22, "along b": "over 50", "at 6° from the normal to the bc plane": "over 50"}, "hole_density_of_states_mass_mₑ": 16, "effective_density_of_valence_states_at_300_K_per_cm3": 1.6e+21, "valence_top_at": "zone-boundary point k = (0.5, 0.5, 0)", "distance_to_the_next_valence_band_of_its_spin_eV": 0.0}, "ground_state": {"method": "r²SCAN+U", "program": "dft", "energy_above_hull_meV_per_atom": 0, "magnetic_order": "antiferromagnetic"}, "notes_on_the_results": {"notes": ["The conduction band comes within 0.02 eV of its bottom at the zone-boundary point k = (0.5, 0.5, 0) too.", "Electrons, whose edge lies at Γ: 430 mₑ along b, 1700 at 5° from [10−1] and 3900 at 6° from [101], with a harmonic mean of 960. Their band comes within 0.02 eV of that edge at the zone-boundary point k = (0.5, 0.5, 0), where the gap counts as direct. Their density-of-states mass, with all bands and valleys, is 22.7 mₑ. Two bands of one spin meet at the edge, to within 5 meV.", "Holes, whose edge lies at the zone-boundary point k = (0.5, 0.5, 0): 21.5 mₑ at 6° from c, 51 along b and 100 at 6° from the normal to the bc plane, with a harmonic mean of 39.6. Their density-of-states mass, with all bands and valleys, is 16.1 mₑ. At the edge's own wavevector, the next band of its spin lies 0.03 eV lower. Among the states within 0.1 eV of the edge, that vertical distance falls to zero.", "The interpolation failed our checks on a uniform k-mesh of 63 points, so these masses are from one of 128, with any finer points near the band edges."], "on_the_method": {"known_error": "We have no test on magnets or on bands as narrow as its electrons' and holes', whose masses depend strongly on the functional and the U, and whose real carriers often hop as small polarons."}}, "run_times": {"this_property": ["r²SCAN+U single point with band energies, 16 runs (80 atoms, 48 k-points, spin-polarised): from 2.3 min (bands at 20 k-points) to 31 min (bands at 160 k-points) on 16 vCPUs, summing to 4.0 h.", "BoltzTraP2, band interpolation and Boltzmann transport, 2 runs (80 atoms, 60 bands): 7 s (29 irreducible k-points) and 11 s (411 irreducible k-points) on 4 vCPUs (AMD EPYC).", "Together these used 63 vCPU-hours."]}}